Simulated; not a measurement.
{"formula": "Co5CuGa6", "space_group": "P2/m", "property": "plasma frequency and Fermi velocity", "method": {"name": "r²SCAN", "program": "The DFT code and BoltzTraP2 26.3.1", "known_error": "In our tests on 28 metals, its plasma frequencies missed the measured ones by 13% in the median and were mostly too high, most of all in the magnets Fe and FeSn, at 1.7 and 2.6 times the measured."}, "notes": ["BoltzTraP2 interpolated the bands from 11626 irreducible k-points. The sums over the Fermi surface are at 300 K, without spin–orbit coupling. The plasma frequency is Drude's, unscreened. All electrons are taken to have one mean free path λ, which isn't calculated. Correlations that make electrons heavier are left out.", "These are the figures of the magnetic order that is given, and can change much with that order.", "The remaining notes are on the crystal's structure and ground state.", "r²SCAN puts the magnetic metals Cr, Fe and Co too low in energy beside many of their compounds, so one that has been made can seem unstable, most of all where that element is among its competing phases.", "r²SCAN can give a metal moments that are too large, or that the real one lacks, and can choose the wrong order."], "caution": "The crystal's structure or ground state is in some doubt; see the notes after the results.", "values": {"plasma_frequency_eV": 3.35, "rms_fermi_velocity_1e5_m_per_s": 4.02, "resistivity_times_mean_free_path_1e-16_ohm_m2": 19.5, "lowest_plasma_frequency_eV": 2.57, "highest_plasma_frequency_eV": 3.82, "resistivity_times_mean_free_path_along_best_axis_1e-16_ohm_m2": 14.4, "resistivity_times_mean_free_path_along_worst_axis_1e-16_ohm_m2": 31.3}, "structure": {"cell": {"a": 4.038, "b": 5.849, "c": 6.331, "beta": 106.53}, "sites": [["Co", "1a", 0, 0, 0], ["Co", "2m", 0.3328, 0, 0.6716], ["Co", "2n", 0.3331, 0.5, 0.6738], ["Cu", "1b", 0, 0.5, 0], ["Ga", "2j", 0.5, 0.2426, 0], ["Ga", "4o", 0.1734, 0.2458, 0.3411]], "relaxed_in": "r²SCAN", "starting_structure": "a calculated one from the Alexandria database"}, "ground_state": {"method": "r²SCAN", "program": "dft", "energy_above_hull_meV_per_atom": 37, "magnetic_order": "antiferromagnetic", "kind_of_order_is_decided_in_this_method": false}, "notes_on_the_results": {"notes": ["The plasma frequency is 3.82 eV along b, 3.53 at 20° from the normal to the bc plane and 2.57 at 7° from [10−1], with a root mean square of 3.35. On their own k-mesh, these sums have 0.32 states per eV and atom at the Fermi level.", "The resistivity times λ is 14.4 × 10⁻¹⁶ Ω m² along b, 19.2 at 23° from the normal to the bc plane and 31.3 at 4° from [10−1], with a harmonic mean of 19.5.", "The remaining notes are on the crystal's structure and ground state.", "The magnetic order is undecided, since the lowest states are too close to rank with confidence."]}, "run_times": {"this_property": ["r²SCAN single point with band energies, 62 runs (24 atoms, 288 k-points, spin-polarised): from 93 s (bands at 84 k-points) to 4.2 min (bands at 332 k-points) on 16 vCPUs, summing to 3.0 h.", "BoltzTraP2, band interpolation and Boltzmann transport, 4 runs (24 atoms, 18 bands): from 4 s (84 irreducible k-points) to 21 s (1,504 irreducible k-points) on 4 vCPUs (AMD EPYC), summing to 38 s.", "BoltzTraP2, band interpolation and Boltzmann transport, 2 runs (24 atoms, 18 bands): 77 s (4,246 irreducible k-points) and 9.2 min (11,626 irreducible k-points) on 32 vCPUs (AMD EPYC).", "Together these used 54 vCPU-hours."]}}